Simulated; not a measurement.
{"formula": "BeCN2", "space_group": "I-42d", "property": "quasiparticle band gap", "method": {"name": "G₀W₀ from r²SCAN, without phonons or spin–orbit coupling", "program": "dft", "known_error": "In our tests on 11 crystals to which it gave over 7 eV, G₀W₀ from r²SCAN missed the measured band gap by 0.45 eV on average and by up to 0.9, and was too wide in all five oxides and too narrow in three of four fluorides."}, "notes": ["Excitons absorb light below this gap: by some tens of meV in a covalent semiconductor, by up to several tenths of an eV in an oxide, and by 1 to 4 eV where molecular ions or separate groups, such as NO₂⁻ or VO₄³⁻, hold them.", "The DFT code gives the quasiparticle levels, and our own scripts extrapolate them in plane waves and k-points and interpolate them onto a denser mesh of k-points.", "Coordinates of k are in the reciprocal axes of the conventional cell."], "caution": "Some of these results are doubtful; see the notes after them.", "structure": {"cell": {"a": 7.723, "c": 5.052}, "sites": [["Be", "8d", 0.0525, 0.25, 0.125], ["C", "8d", 0.5625, 0.25, 0.125], ["N", "16e", 0.0708, 0.6977, 0.3977]], "relaxed_in": "r²SCAN", "starting_structure": "a guess, made by putting other elements into another crystal's structure, and relaxing or resizing it with learned potentials"}, "values": {"band_gap_eV": 7.27, "gap_type": "indirect, but nearly direct", "valence_top_at": "near k = (0.06, 0, 0.43)", "conduction_bottom_at": "near k = (0, 0, 0.32)", "least_direct_gap_eV": 7.32, "least_direct_gap_at": "near k = (0, 0, 0.37)", "numerical_error_eV": 0.08, "quasiparticle_weight_at_valence_top": 0.81, "quasiparticle_weight_at_conduction_bottom": 0.83, "gap_between_the_same_states_in_r²SCAN_eV": 4.91, "gap_between_the_same_states_with_bare_exchange_eV": 13.1}, "ground_state": {"method": "r²SCAN", "program": "dft", "energy_above_hull_meV_per_atom": 61, "band_gap_eV": 4.89, "magnetic_order": "none"}, "notes_on_the_results": {"notes": ["At their nearest, the two edges' k-points lie 0.15 Å⁻¹ apart.", "Other k-points, in another valley or along a flat band, lie so near an edge in energy that whether the gap is direct is too close to tell. Taken at face value, the valence band is 0.03 eV lower at a point near k = (0.33, 0.17, 0.5) than at a point near k = (0.06, 0, 0.43).", "On 45 k-points, with the screening and the empty bands cut off at 100 eV, G₀W₀'s gap is an unconverged 6.99 eV. Extrapolating the mesh, from 24 and 45 points, changes that by +0.01 eV. Extrapolating the basis, by runs with harder PAW files and cutoffs of up to 260 eV on a coarser mesh, and by a remainder that is fitted to higher cutoffs in small cells, changes it by +0.26 eV. An edge lies between the mesh's points, where the correction is interpolated. The numerical error is about ±0.08 eV, mostly from the basis.", "The remaining notes are on the crystal's structure and ground state.", "The crystal lies 61 meV per atom above another structure of this formula, one from our own calculations in space group Cmc2_1."]}, "run_times": {"this_property": ["G₀W₀@r²SCAN quasiparticle energies with their ground state, 6 runs (16 atoms): from 7 s (3 k-points, 374 bands, 100 eV screening cutoff) to 40 s (3 k-points, 1,470 bands, 260 eV screening cutoff) on 4 vCPUs (AMD EPYC), summing to 2.1 min.", "r²SCAN single point with band energies (16 atoms, 81 k-points, bands at 10 k-points): 7 s on 4 vCPUs (AMD EPYC).", "Together these used 8.9 vCPU-minutes."]}}